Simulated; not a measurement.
{"formula": "LaFeO3", "space_group": "P4mm", "property": "electric field gradients and quadrupole couplings", "method": {"name": "r²SCAN+U (U = 2.5 eV on Fe)", "program": "dft", "known_error": "In our tests on 74 crystals, none a known magnet or with a U, 83 quadrupole couplings lay typically 10% from the measured ones, but small ones can be far off, and in four salts with nearly degenerate d orbitals Fe's Mössbauer splittings were mostly 1.6 to 3 times too large."}, "notes": ["The gradients are for atoms at rest. Vzz is the tensor's principal value of largest size. A coupling is the size of eQVzz/h, for the isotope's tabulated quadrupole moment Q (Stone, IAEA, INDC(NDS)-0833, 2021). A site's number counts its element's sites in the structure's order.", "The gradients are those of the magnetic state, whose order, uneven filling of the orbitals or slight distortion can give a site a gradient or an asymmetry that the structure's symmetry forbids. Where it makes a site's atoms differ, the largest is given. An NQR line leaves out the hyperfine field of that order, which would split it.", "The remaining notes are on the crystal's structure and ground state.", "In our tests on oxides, the gap in r²SCAN with a U missed measured ones by 0.5 eV on average, and was about as often too wide as too narrow.", "r²SCAN+U can choose the wrong magnetic order, or give one to a crystal that really has none."], "caution": "The crystal's structure or ground state is in some doubt; see the notes after the results.", "structure": {"cell": {"a": 3.918, "c": 3.948}, "sites": [["La", "1a", 0, 0, 0], ["Fe", "1b", 0.5, 0.5, 0.4708], ["O", "1b", 0.5, 0.5, 0.9615], ["O", "2c", 0.5, 0, 0.4462]], "relaxed_in": "r²SCAN+U (U = 2.5 eV on Fe)", "starting_structure": "a calculated one from the Open Quantum Materials Database"}, "values": {"sites": {"La": {"Vzz_1e21_V_per_m2": 1.51, "asymmetry": 0.0, "Vzz_axis": "along c", "isotope": "139La", "quadrupole_coupling_size_MHz": 7.53, "highest_NQR_line_MHz": 1.61}, "Fe": {"Vzz_1e21_V_per_m2": 0.26, "asymmetry": 0.0}, "O1": {"Vzz_1e21_V_per_m2": 2.08, "asymmetry": 0.0, "isotope": "17O", "quadrupole_coupling_size_MHz": 1.29, "highest_NQR_line_MHz": 0.386}, "O2": {"Vzz_1e21_V_per_m2": 2.08, "asymmetry": 0.04, "isotope": "17O", "quadrupole_coupling_size_MHz": 1.29, "highest_NQR_line_MHz": 0.387}}}, "ground_state": {"method": "r²SCAN+U", "program": "dft", "energy_above_hull_meV_per_atom": 69, "magnetic_order": "antiferromagnetic"}, "notes_on_the_results": {"notes": ["The remaining notes are on the crystal's structure and ground state.", "The crystal's relaxation moved far from the starting structure.", "The crystal lies 69 meV per atom above another structure of this formula, a measured one (COD 1561805) in space group Pnma."]}, "run_times": {"this_property": ["r²SCAN+U single point with electric field gradients (10 atoms, 7×7×7 k-mesh, spin-polarised): 60 s on 4 vCPUs (Intel Xeon)."]}}